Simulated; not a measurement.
{"material": "amorphous As₁₂Ge₈S₈₀", "family": "infrared chalcogenide glasses", "design": {"base": "S", "second": "As", "second_percent": 12, "third": "Ge", "third_percent": 8, "fourth": null, "fourth_percent": 0}, "nominal_atomic_percent": {"As": 12.0, "Ge": 8.0, "S": 80.0}, "method": "A learned potential (a NEP) cooled 6 melts of about 100 atoms (starting temperature 1200 K) at 0.7 K/ps, under 0.3 GPa, and another, PET-MAD, annealed them. r²SCAN+rVV10 then relaxed each glass's atoms and volume at 0 K. The melts were cooled under a load, which was chosen to bring six trial glasses near their measured densities. So fast a quench leaves more disorder than a real glass has, and the composition may really crystallise or unmix. VASP then calculated the cells in r²SCAN+rVV10 at one k-point, without spin. A learned potential proposes how the ions follow a strain or a field, and directions in which it slides are pinned. That can leave one cell's modulus a fifth too high. The moduli are Voigt's averages, an upper bound. Neighbours are counted within 0.4 Å of the sum of their covalent radii but not across four-membered rings, and their means are over the atoms. The mean bond length averages each kind of bond's median. The formation energy is from the elements' crystals and molecules, with no correction. The electrons' responses are plain r²SCAN's. The spectrum is of independent electrons on a finer mesh, with the empty bands raised by HSE06's shift. Tauc's line is fitted where α is 100,000 to 400,000 per cm. The index is at 1550 nm, from that spectrum alone. The index leaves out the defects' absorption, below the Tauc gap or under 0.25 eV in r²SCAN. A nearly gapless cell's index can be a fifth from the others'.", "check_against_measurements": {"summary": "Against measurements on chalcogenide films and glasses, this method's mean error, and its root-mean-square error in a change, were: density 3% low and 4% (32 cases, and 1 with no value); Young's modulus 14% low and 20% (32 cases); index 7% high and 11% (18 cases); dielectric constant κ 4% high and 24% (8 cases, and 2 with no value); Tauc gap 22% low and 29% (27 cases). Over amorphous materials of all sorts, they were 1% high and 2% for 50 bond lengths, and 1% high and 13% for 53 coordination numbers. Between like materials the Tauc gap did no better than predicting no change. There were too few cases to judge dielectric constant κ. No formation energy or thermal conductivity was compared.", "properties": {"density": {"bar": "met", "least_change_taken_as_resolved": "10%"}, "Young's modulus": {"bar": "missed, with an error in a change of 20%, against a bar of 13% and 44% for predicting no change", "least_change_taken_as_resolved": "22%"}, "refractive index": {"bar": "missed, with an error in a change of 11%, against a bar of 3.5% and 22% for predicting no change", "least_change_taken_as_resolved": "13%"}, "mean bond length": {"bar": "missed, with an error in a change of 2.7% among films, against a bar of 2% and 22% for predicting no change", "least_change_taken_as_resolved": "4%"}, "mean coordination number": {"bar": "missed, with an error in a change of 13% (15% among films), against a bar of 10% and 69% for predicting no change", "least_change_taken_as_resolved": "17%"}}, "failed": {"Tauc gap, between like materials": "an error in a change of 29%, against a bar of 9% and 24% for predicting no change"}}, "remarks": ["Tauc's line is fitted to the cells' mean r²SCAN spectrum of independent electrons, raised by that much, where α is 100,000 to 400,000 cm⁻¹."], "density_g_per_cm3": {"mean": 2.499, "standard_error": 0.012, "cells": 6}, "youngs_modulus_gpa": {"mean": 10.972, "standard_error": 0.733, "cells": 6}, "refractive_index": {"mean": 2.152, "standard_error": 0.016, "cells": 4}, "static_dielectric_constant": {"mean": 5.641, "standard_error": 0.104, "cells": 4}, "tauc_gap_ev": {"mean": 2.361, "standard_error": 0.077, "cells": 4}, "mean_coordination": {"mean": 2.28, "standard_error": 0.0, "cells": 6}, "mean_bond_length_angstrom": {"mean": 2.181, "standard_error": 0.001, "cells": 6}, "formation_energy_ev_per_atom": {"mean": -0.05, "standard_error": 0.003, "cells": 6}, "neighbours": {"As": {"S": {"number": 3.0, "median_distance_angstrom": 2.286}}, "Ge": {"S": {"number": 4.0, "median_distance_angstrom": 2.245}}, "S": {"As": {"number": 0.45, "median_distance_angstrom": 2.286}, "Ge": {"number": 0.4, "median_distance_angstrom": 2.245}, "S": {"number": 1.15, "median_distance_angstrom": 2.055}}}, "spectrum": {"note": "Near and below the gap it includes the defect states that so fast a quench leaves.", "photon_energy_ev": [1.4, 1.9, 2.4, 2.9, 3.4, 3.9, 4.4, 4.9, 5.4], "epsilon_2": [0.0, 0.0, 0.032, 0.483, 2.029, 3.457, 4.468, 5.231, 5.464]}, "notes_on_the_results": {"remarks": ["HSE06's highest filled and lowest empty levels at Γ, which may be a defect's, lie 2.15, 2.52, 2.60, 2.73 eV apart in the cells. It puts the six levels on each side of the gap 0.74 eV further apart, on average, than r²SCAN does.", "The cells' own indices are 2.197, 2.127, 2.141, 2.144, and those cells' mean density is 2.490 g/cm³."]}, "run_times": ["melt and quench on a learned NEP in LAMMPS, and an anneal on PET-MAD-S 1.6, 6 runs (100 atoms): 832 to 1,259 s each on 4 vCPUs (AMD EPYC, Intel Xeon).", "r²SCAN+rVV10 relaxation in VASP, 6 runs (100 atoms): 391 to 754 s each on 16 vCPUs (AMD EPYC, Intel Xeon).", "r²SCAN response to a field in VASP, 4 runs (100 atoms): 933 to 1,790 s each on 16 vCPUs (AMD EPYC, Intel Xeon).", "r²SCAN+rVV10 force constants in VASP, 4 runs (100 atoms): 404 to 683 s each on 16 vCPUs (AMD EPYC, Intel Xeon).", "r²SCAN+rVV10 elastic constants in VASP, 6 runs (100 atoms): 658 to 1,173 s each on 16 vCPUs (AMD EPYC, Intel Xeon).", "HSE06 levels in VASP, 4 runs (100 atoms): 168 to 207 s each on 16 vCPUs (AMD EPYC, Intel Xeon).", "r²SCAN optical spectrum in VASP, 4 runs (100 atoms): 363 to 850 s each on 16 vCPUs (AMD EPYC, Intel Xeon)."]}